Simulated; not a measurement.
{"formula": "CsLuCuSe3", "space_group": "P2_1/m", "property": "plasma frequency and Fermi velocity", "method": {"name": "r²SCAN+rVV10", "program": "The DFT code and BoltzTraP2 26.3.1", "known_error": "In our tests on 28 metals, its plasma frequencies missed the measured ones by 13% in the median and were mostly too high, most of all in the magnets Fe and FeSn, at 1.7 and 2.6 times the measured."}, "notes": ["BoltzTraP2 interpolated the bands from 460 irreducible k-points. The sums over the Fermi surface are at 300 K, without spin–orbit coupling. The plasma frequency is Drude's, unscreened. All electrons are taken to have one mean free path λ, which isn't calculated. Correlations that make electrons heavier are left out."], "structure": {"cell": {"a": 9.538, "b": 3.994, "c": 9.893, "beta": 113.21}, "sites": [["Cs", "2e", 0.2211, 0.25, 0.2538], ["Lu", "2e", 0.6755, 0.25, 0.1371], ["Cu", "2e", 0.0805, 0.25, 0.6081], ["Se", "2e", 0.122, 0.25, 0.8644], ["Se", "2e", 0.517, 0.25, 0.8353], ["Se", "2e", 0.8124, 0.25, 0.4505]], "relaxed_in": "r²SCAN+rVV10", "starting_structure": "a calculated one from the Open Quantum Materials Database"}, "values": {"plasma_frequency_eV": 1.67, "rms_fermi_velocity_1e5_m_per_s": 2.41, "resistivity_times_mean_free_path_1e-16_ohm_m2": 45.1, "lowest_plasma_frequency_eV": 0.7, "highest_plasma_frequency_eV": 2.41, "resistivity_times_mean_free_path_along_best_axis_1e-16_ohm_m2": 22.1, "resistivity_times_mean_free_path_along_worst_axis_1e-16_ohm_m2": 203}, "ground_state": {"method": "r²SCAN+rVV10", "program": "dft", "energy_above_hull_meV_per_atom": 36, "magnetic_order": "none"}, "notes_on_the_results": {"notes": ["The plasma frequency is 2.41 eV along b, 1.43 at 16° from the normal to the ab plane and 0.70 at 16° from a, with a root mean square of 1.67. On their own k-mesh, these sums have 0.53 states per eV and atom at the Fermi level.", "The resistivity times λ is 22.1 × 10⁻¹⁶ Ω m² along b, 60.9 at 13° from the normal to the ab plane and 203 at 13° from a, with a harmonic mean of 45.1."]}, "run_times": {"this_property": ["r²SCAN+rVV10 single point with band energies, 5 runs (12 atoms, 140 k-points): from 30 s (bands at 169 k-points) to 52 s (bands at 320 k-points) on 16 vCPUs, summing to 2.9 min.", "BoltzTraP2, band interpolation and Boltzmann transport, 3 runs (12 atoms, 7 bands): from 2 s (65 irreducible k-points) to 5 s (460 irreducible k-points) on 4 vCPUs (Intel Xeon), summing to 9 s.", "Together these used 47 vCPU-minutes."]}}